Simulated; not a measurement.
{"title": "La dissolved in β-W", "series": ["Guests in β-W, on the host's site", "La in elemental metals, on the host's site"], "method": "Plane-wave PAW DFT in our DFT code, in a neutral periodic cell of the ideal crystal, of fixed size, at 0 K, with no zero-point energy or spin–orbit coupling. The learned potential PET-OMat-S 1.0 proposed starting structures, and gives none of the values. r²SCAN relaxed them with quicker settings: a 2×2×2 k-mesh, a smearing of 0.2 eV, coarser grids, larger cores for a host's late metals, and plane waves that fade out around 390 eV. r²SCAN's energies are single points at those structures, on a 5×5×5 mesh (interpolated from a coarser one) with that cutoff at 390 eV and a search for lower electronic and magnetic states, and are extrapolated from a smearing of 0.1 eV to none. PBEsol, RPBE and optB86b-vdW gave single points on the coarse mesh, with spin only where r²SCAN has moments and with those structures stretched to each one's own lattice, and take r²SCAN's correction for the mesh.", "definitions": "A solution energy is that of putting one guest atom in the crystal, and is positive where that costs energy. The guest comes from double hexagonal close-packed La. A removed host atom joins the host. A relaxation volume is by how much the defect would swell a free crystal, from the cell's pressure. The strain energy is roughly what that swelling would take off the solution energy, and hasn't been taken off. A route's highest saddle includes the making of any vacancy, and so is its activation energy in equilibrium, along its easiest direction. Routes and sites that aren't listed aren't compared, and may be lower.", "known_errors": "These solution energies haven't been checked against measurements. In metals, solutes' activation energies by vacancies were on average 6% off the measured ones, and their differences 74%. That misses our mark for the differences. In tests, a final mesh 1.6 times as dense moved 9 solution energies by 0.03 eV on average (0.9% of their size, and 0.06 eV at most). Cells of twice the size moved 15 solution energies by 0.05 eV on average (1.4% of their size, and 0.19 eV at most). VASP in our DFT code's place moved 9 solution energies by 0.01 eV on average (0.3% of their size, and 0.03 eV at most).", "doubts": ["Some of these results are doubtful; see the notes after them."], "host": {"name": "β-W", "structure": "A15 (the β phase)", "space_group": "Pm-3n (223)", "r²SCAN lattice constants, Å": [5.054, 5.054, 5.054], "r²SCAN bulk modulus, GPa": 314, "supercell": "128 sites, at least 14.29 Å from their images"}, "sites": {"on the W site": {"solution energy, eV": {"r²SCAN": 4.91, "PBEsol": 4.42, "RPBE": 4.56, "optB86b-vdW": 4.39}, "agreement": "r²SCAN, PBEsol, RPBE and optB86b-vdW put it from 4.39 to 4.91 eV, a spread of 11% of r²SCAN's value.", "in r²SCAN": {"guest's nearest atoms' distances, Å": {"W": [2.61, 2.62, 2.9, 2.9, 2.9, 2.9, 3.17, 3.17, 3.17, 3.17, 3.17, 3.17, 3.17, 3.17]}, "guest's Bader charge, e": 0.63, "guest's Bader volume, Å³": 17.1, "guest's moment, μB": 0.0, "relaxation volume, Å³": 10.3, "those distances in the perfect crystal, Å": {"W": [2.53, 2.53, 2.83, 2.83, 2.83, 2.83, 3.09, 3.09, 3.09, 3.09, 3.09, 3.09, 3.09, 3.09]}, "guest's distance from the site, Å": 0.0, "largest move of a host atom, Å": 0.09, "strain energy of the fixed cell, eV": 0.05, "atoms around the guest (x y z from it, Å)": "W 2.61 0.00 0.00; W -2.62 0.00 0.00; W 1.28 2.60 0.00; W 1.28 -2.60 0.00; W -1.29 0.00 2.60; W -1.29 0.00 -2.60; W 1.27 1.28 2.61; W 1.27 -1.28 2.60; W 1.27 -1.28 -2.61; W 1.27 1.28 -2.61; W -1.28 2.60 1.28; W -1.28 2.60 -1.28; W -1.28 -2.60 1.28; W -1.28 -2.60 -1.28", "each Wyckoff site's energy over the lowest, with the quicker settings, eV": [["2a", 0.97], ["6c", 0.0]]}}}, "compared": {"each route's highest saddle over the guest on its lowest site, or in a pair with a vacancy where that lies lower, eV": {"by vacancies": {"r²SCAN": 5.57, "PBEsol": 5.28, "RPBE": 5.18, "optB86b-vdW": 5.22}}, "such a pair's depth under the lowest site, with its vacancy paid for and with no clusters, eV": {"on W sites": {"r²SCAN": 0.25, "PBEsol": 0.05, "RPBE": 0.25, "optB86b-vdW": 0.17}}}, "notes_on_the_results": {"doubts": ["The route by vacancies has doubts, which its own record lists."]}, "run_times": ["r²SCAN relaxation of the perfect supercell, in our DFT code (128 atoms): 149 s on 16 vCPUs (AMD EPYC).", "r²SCAN single points at the full cutoff, on the fine mesh with a search for lower electronic states, and on the coarse mesh, in our DFT code (128 atoms): 1,585 s on 16 vCPUs (AMD EPYC).", "single points in PBEsol, RPBE, optB86b-vdW, in our DFT code (128 atoms): 244 s on 8 vCPUs (AMD EPYC).", "relaxations of a reference crystal or molecule in each functional, in our DFT code, 6 runs (1 to 8 atoms): 4 to 27 s each on 8 vCPUs (AMD EPYC, Intel Xeon).", "a search for single sites' forms with the learned potential PET-OMat-S 1.0, which only proposes structures (128 atoms): 71 s on 4 vCPUs (Intel Xeon).", "r²SCAN relaxations of one site, in our DFT code (128 atoms): 479 s on 8 vCPUs (AMD EPYC 9755).", "r²SCAN single points at the full cutoff, on the fine mesh with a search for lower electronic states, and on the coarse mesh, in our DFT code (128 atoms): 41 s on one H100.", "single points in PBEsol, RPBE, optB86b-vdW, in our DFT code (128 atoms): 16 s on one H100."]}